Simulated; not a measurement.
{"material": "amorphous Ta₀.₆Hf₀.₄O₂.₃ on GaAs", "family": "amorphous insulators on silicon, germanium and other cubic channels", "design": {"channel": "GaAs", "host": "Ta", "guest": "Hf", "share": 0.4, "nitrogen": 0}, "what": "one cell of amorphous Ta₀.₆Hf₀.₄O₂.₃", "formula": "Hf12Ta18O69", "method": "Quenched from the melt with the learned potential PET-MAD, which also gave the vibrations, and relaxed with its cell in r²SCAN (our DFT code). The gap with vibrations is from one snapshot, so its difference from the gap at rest is noisy. A gap is at Γ. It passes over one filled level for every 20 anions, and up to as many empty ones that are spread over fewer than ten atoms. The optical permittivity is from r²SCAN in VASP.", "check_against_measurements": {"summary": "This method failed its check, against internal photoemission from one group on 12 channels and photoemission from seven groups on silicon. Between channels, a change in the insulator's conduction edge over the channel's valence edge was 0.68 eV off (root mean square), where 0.5 was allowed and predicting no change gives 0.70. A change of insulator was 0.69 eV off for electrons, against 0.64, and 0.87 for holes, against 0.92. Without silica, both were about twice as far off as predicting no change. Against internal photoemission, the conduction edges of insulators other than silica lay 0.5 eV too low on silicon, on average, and 0.5 eV too high on germanium. Barriers for holes were 0.7 eV too high on average, and Al₂O₃'s and HfO₂'s on silicon 0.9 to 2.3 eV too high. Nine of the alloy channels weren't compared, SiGe among them. The channel's gap, which the barrier for electrons subtracts, is unchecked, as are the density, the permittivity and the bonds.", "properties": {}}, "caveats": ["By our own rule, a cell is partly crystallised if its cations' strongest Bragg peak is over half a perfect crystal's. Glassy ones have 0.15 to 0.4 of it, and some lie between.", "The hybrid's gaps of these glasses can miss those of real films by about 2 eV either way. Silica's is 9.9 eV against a measured 8.9 (Afanas'ev and Stesmans, 2000)."], "quench_ps": 14.1, "partly_crystallised": false, "density_g_cm3": 7.908, "optical_permittivity_zz": 4.193, "gap_ev": {"r2scan": 4.177, "hse06": 5.269, "dielectric_dependent_pbe0": 5.93, "dielectric_dependent_pbe0_with_vibrations": 5.632}, "cations": {"Hf": {"anions_around": 6.333, "median_bond_angstrom": 2.097}, "Ta": {"anions_around": 5.611, "median_bond_angstrom": 1.958}}, "largest_force_left_ev_angstrom": 0.017, "structure_from_learned_potential": {"lattice_angstrom": [[11.138, 0.0, 0.0], [0.0, 11.138, 0.0], [0.0, 0.0, 11.138]], "sites_fractional": [["O", 0.3268, 0.5039, 0.8553], ["Hf", 0.1266, 0.0373, 0.4541], ["Ta", 0.2021, 0.12, 0.7507], ["O", 0.0702, 0.8758, 0.0493], ["O", 0.9384, 0.0376, 0.4472], ["O", 0.7947, 0.8333, 0.8657], ["O", 0.487, 0.7267, 0.159], ["Hf", 0.6528, 0.4947, 0.8064], ["O", 0.9622, 0.423, 0.278], ["O", 0.1816, 0.9438, 0.721], ["Ta", 0.4603, 0.0079, 0.4571], ["O", 0.64, 0.3712, 0.3931], ["O", 0.7823, 0.5538, 0.1671], ["O", 0.5389, 0.9555, 0.593], ["O", 0.3209, 0.2207, 0.6931], ["Ta", 0.1417, 0.7876, 0.6653], ["O", 0.643, 0.0188, 0.8544], ["O", 0.5154, 0.5929, 0.9411], ["Ta", 0.8823, 0.687, 0.8607], ["O", 0.3418, 0.3216, 0.0065], ["O", 0.4828, 0.3623, 0.5584], ["Ta", 0.7707, 0.7044, 0.4428], ["O", 0.2772, 0.0811, 0.8935], ["O", 0.1179, 0.8529, 0.5074], ["Ta", 0.0476, 0.0193, 0.1336], ["O", 0.7822, 0.1479, 0.9728], ["O", 0.1738, 0.1877, 0.3815], ["O", 0.5001, 0.5543, 0.7151], ["Ta", 0.5538, 0.1561, 0.1784], ["O", 0.9465, 0.3989, 0.0261], ["Hf", 0.5917, 0.8623, 0.2355], ["O", 0.4875, 0.0269, 0.2782], ["O", 0.0187, 0.758, 0.7817], ["O", 0.0213, 0.141, 0.0134], ["O", 0.283, 0.5695, 0.1125], ["O", 0.0836, 0.9457, 0.2952], ["O", 0.8637, 0.9941, 0.1511], ["Ta", 0.1611, 0.5168, 0.5034], ["O", 0.534, 0.3501, 0.8324], ["O", 0.7053, 0.1828, 0.2385], ["O", 0.5178, 0.1683, 0.4662], ["Ta", 0.8245, 0.0748, 0.3163], ["Hf", 0.9271, 0.2674, 0.9004], ["O", 0.0486, 0.6448, 0.2016], ["O", 0.4524, 0.833, 0.3758], ["Ta", 0.8849, 0.1112, 0.6058], ["Hf", 0.1621, 0.7166, 0.0565], ["O", 0.749, 0.3418, 0.8734], ["Ta", 0.4045, 0.6763, 0.8111], ["O", 0.201, 0.4205, 0.3646], ["O", 0.5253, 0.7896, 0.795], ["Ta", 0.4774, 0.3768, 0.3852], ["O", 0.8056, 0.9732, 0.6461], ["O", 0.9899, 0.6376, 0.9877], ["Ta", 0.9383, 0.5181, 0.1408], ["O", 0.5453, 0.2012, 0.0151], ["O", 0.6356, 0.1889, 0.6949], ["O", 0.5276, 0.4746, 0.1272], ["O", 0.6593, 0.7014, 0.3174], ["O", 0.0708, 0.6381, 0.5888], ["Ta", 0.3923, 0.4786, 0.0244], ["Hf", 0.6339, 0.625, 0.0914], ["O", 0.7005, 0.4221, 0.643], ["Ta", 0.6552, 0.27, 0.5491], ["O", 0.6043, 0.9981, 0.1031], ["Hf", 0.7479, 0.9592, 0.0026], ["O", 0.7246, 0.9383, 0.3349], ["Ta", 0.0912, 0.307, 0.2913], ["Hf", 0.3921, 0.3907, 0.7203], ["O", 0.2341, 0.7828, 0.2102], ["Hf", 0.6559, 0.8907, 0.7102], ["Hf", 0.0865, 0.7674, 0.3375], ["Ta", 0.8861, 0.4485, 0.6221], ["O", 0.8265, 0.5899, 0.7327], ["O", 0.1502, 0.3212, 0.1426], ["O", 0.8943, 0.1511, 0.7668], ["O", 0.2705, 0.4686, 0.6118], ["Hf", 0.2063, 0.2041, 0.0092], ["O", 0.3034, 0.0176, 0.5001], ["O", 0.294, 0.717, 0.6816], ["Ta", 0.6456, 0.2001, 0.8744], ["O", 0.746, 0.1383, 0.468], ["O", 0.4339, 0.5332, 0.3587], ["O", 0.9699, 0.1667, 0.2577], ["O", 0.9138, 0.7668, 0.3834], ["Hf", 0.3703, 0.6926, 0.2928], ["O", 0.0251, 0.4146, 0.5226], ["O", 0.7058, 0.7654, 0.5846], ["O", 0.8421, 0.2851, 0.5717], ["O", 0.447, 0.2705, 0.2517], ["O", 0.8247, 0.5555, 0.4873], ["O", 0.1176, 0.2389, 0.8417], ["O", 0.2871, 0.7326, 0.9266], ["O", 0.953, 0.3971, 0.7641], ["O", 0.2188, 0.656, 0.4048], ["O", 0.0674, 0.1143, 0.6139], ["O", 0.7018, 0.7993, 0.0924], ["O", 0.7418, 0.5987, 0.9377], ["O", 0.2058, 0.0792, 0.1372]]}, "structure_after_r2scan": {"lattice_angstrom": [[10.878, -0.048, -0.193], [-0.048, 11.296, -0.201], [-0.193, -0.201, 11.12]], "sites_fractional": [["O", 0.3267, 0.5113, 0.8558], ["Hf", 0.122, 0.0336, 0.467], ["Ta", 0.2021, 0.1204, 0.7618], ["O", 0.0692, 0.8736, 0.0305], ["O", 0.932, 0.0389, 0.4418], ["O", 0.8022, 0.833, 0.8654], ["O", 0.486, 0.7228, 0.1488], ["Hf", 0.6558, 0.4925, 0.8136], ["O", 0.0246, 0.4684, 0.2824], ["O", 0.1883, 0.9482, 0.7208], ["Ta", 0.4617, 0.9999, 0.4495], ["O", 0.6162, 0.3605, 0.4009], ["O", 0.801, 0.5393, 0.166], ["O", 0.5431, 0.9541, 0.5892], ["O", 0.3111, 0.2237, 0.6976], ["Ta", 0.145, 0.7901, 0.6666], ["O", 0.6462, 0.019, 0.8457], ["O", 0.5267, 0.5963, 0.9414], ["Ta", 0.8889, 0.6868, 0.8592], ["O", 0.3274, 0.3352, 0.0125], ["O", 0.4628, 0.3606, 0.5576], ["Ta", 0.7697, 0.6918, 0.4319], ["O", 0.2848, 0.0932, 0.9048], ["O", 0.1131, 0.8513, 0.5093], ["Ta", 0.0589, 0.0062, 0.1293], ["O", 0.7809, 0.1495, 0.9765], ["O", 0.1622, 0.1865, 0.4073], ["O", 0.5021, 0.5511, 0.7157], ["Ta", 0.535, 0.1528, 0.1709], ["O", 0.982, 0.3922, 0.0311], ["Hf", 0.585, 0.8665, 0.2187], ["O", 0.4767, 0.0232, 0.2676], ["O", 0.0301, 0.7587, 0.7852], ["O", 0.0189, 0.1358, 0.0265], ["O", 0.2843, 0.5759, 0.115], ["O", 0.0838, 0.9492, 0.2951], ["O", 0.8699, 0.0053, 0.1584], ["Ta", 0.1609, 0.5196, 0.5], ["O", 0.5268, 0.3578, 0.8425], ["O", 0.6869, 0.1808, 0.241], ["O", 0.5035, 0.1615, 0.4664], ["Ta", 0.8137, 0.0784, 0.3155], ["Hf", 0.9225, 0.2646, 0.9089], ["O", 0.0414, 0.6744, 0.1855], ["O", 0.462, 0.8296, 0.3669], ["Ta", 0.874, 0.1093, 0.6053], ["Hf", 0.1723, 0.7218, 0.0491], ["O", 0.7473, 0.3444, 0.8864], ["Ta", 0.4152, 0.6767, 0.8109], ["O", 0.251, 0.4004, 0.3942], ["O", 0.5404, 0.7856, 0.7935], ["Ta", 0.4378, 0.3799, 0.3843], ["O", 0.8173, 0.9646, 0.6478], ["O", 0.009, 0.6257, 0.9762], ["Ta", 0.962, 0.5241, 0.1347], ["O", 0.5349, 0.1963, 0.0066], ["O", 0.6174, 0.1984, 0.6963], ["O", 0.537, 0.4774, 0.1212], ["O", 0.6653, 0.6931, 0.2929], ["O", 0.072, 0.6399, 0.5831], ["Ta", 0.3946, 0.4852, 0.021], ["Hf", 0.6491, 0.6255, 0.1005], ["O", 0.6997, 0.4183, 0.6486], ["Ta", 0.6405, 0.2693, 0.5407], ["O", 0.5957, 0.9969, 0.0907], ["Hf", 0.7447, 0.9626, 0.9971], ["O", 0.7168, 0.939, 0.328], ["Ta", 0.0807, 0.306, 0.3226], ["Hf", 0.3858, 0.3918, 0.7196], ["O", 0.2391, 0.7899, 0.2099], ["Hf", 0.6618, 0.8851, 0.702], ["Hf", 0.09, 0.7712, 0.3355], ["Ta", 0.8817, 0.442, 0.6179], ["O", 0.8305, 0.5926, 0.728], ["O", 0.156, 0.2902, 0.1821], ["O", 0.8688, 0.1658, 0.7632], ["O", 0.2597, 0.4845, 0.626], ["Hf", 0.2013, 0.207, 0.0244], ["O", 0.3028, 0.001, 0.4915], ["O", 0.3006, 0.7236, 0.6815], ["Ta", 0.6403, 0.2017, 0.8709], ["O", 0.7302, 0.125, 0.4758], ["O", 0.445, 0.5375, 0.3524], ["O", 0.9374, 0.2116, 0.2914], ["O", 0.9151, 0.7569, 0.3834], ["Hf", 0.375, 0.6879, 0.2838], ["O", 0.0285, 0.4063, 0.5068], ["O", 0.7046, 0.7621, 0.5689], ["O", 0.8345, 0.2838, 0.5587], ["O", 0.4339, 0.2701, 0.2456], ["O", 0.8196, 0.546, 0.481], ["O", 0.108, 0.2318, 0.8533], ["O", 0.3019, 0.7376, 0.9281], ["O", 0.9488, 0.3939, 0.7601], ["O", 0.2174, 0.6482, 0.3924], ["O", 0.0573, 0.111, 0.6252], ["O", 0.7048, 0.804, 0.086], ["O", 0.7575, 0.5999, 0.9421], ["O", 0.2184, 0.0672, 0.1329]]}, "run_times": ["r²SCAN and HSE06 on the channel's crystal in our DFT code (8 atoms): 46 s on 16 vCPUs (Intel Xeon).", "melt, quench and vibrations of the glass with PET-MAD, 6 runs (99 atoms): 2,014 to 2,420 s each on 4 vCPUs (AMD EPYC).", "r²SCAN relaxation of the glass in our DFT code, 6 runs (99 atoms): 110 to 450 s each on 16 vCPUs (AMD EPYC, Intel Xeon).", "levels of the glass in our DFT code, once with HSE06 and twice with dielectric-dependent PBE0, 6 runs (99 atoms): 310 to 580 s each on 16 vCPUs (AMD EPYC, Intel Xeon).", "melt and quench of the insulator on the channel with PET-MAD, 10 runs (222 atoms): 1,087 to 1,449 s each on 16 vCPUs (AMD EPYC).", "r²SCAN relaxation of the stack in our DFT code, 10 runs (222 atoms): 251 to 593 s each on 16 vCPUs (AMD EPYC, Intel Xeon)."]}